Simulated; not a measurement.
{"formula": "La4RuTe3", "space_group": "P2/c", "property": "band gap", "method": {"name": "HSE06, without phonons or spin–orbit coupling, but for the values that name the coupling", "program": "dft", "known_error": "In our tests HSE06 closed several narrow gaps, of up to 0.3 eV, and an optical one of 0.75 eV. A zero can also be false where the real crystal has a lower symmetry."}, "notes": ["The calculation keeps the crystal's symmetry, so it could miss a gap that needs orbitals or charges to order, or atoms to pair."], "values": {"band_gap_eV": 0.0, "band_gap_with_spin_orbit_eV": 0.0}, "structure": {"cell": {"a": 8.048, "b": 9.013, "c": 7.738, "beta": 110.48}, "sites": [["La", "4g", 0.2183, 0.1068, 0.4901], ["La", "4g", 0.2196, 0.3355, 0.9592], ["Ru", "2e", 0, 0.8644, 0.25], ["Te", "2e", 0, 0.3805, 0.25], ["Te", "2f", 0.5, 0.1236, 0.25], ["Te", "2f", 0.5, 0.6201, 0.25]], "relaxed_in": "r²SCAN+rVV10", "starting_structure": "a calculated one from the Alexandria database"}, "ground_state": {"method": "r²SCAN+rVV10", "program": "dft", "energy_above_hull_meV_per_atom": 17, "band_gap_eV": 0.0, "band_gap_with_spin_orbit_eV": 0.0, "magnetic_order": "none"}, "notes_on_the_results": {"notes": ["The bands touch, cross or nearly do, so any gap is under 0.05 eV.", "The band edges aren't followed once the gap has closed, so how far the bands overlap or have crossed is unknown.", "When HSE06 is made self-consistent with spin–orbit coupling, any gap is still under 0.05 eV."]}, "run_times": {"this_property": ["HSE06 single point with band energies (16 atoms, 36 k-points, bands at 10 k-points): 87 s on 32 vCPUs (Intel Xeon).", "HSE06 single point (16 atoms, 36 k-points): 45 s on 32 vCPUs (Intel Xeon).", "HSE06+SOC single point with band energies (16 atoms, 36 k-points, bands at 2 k-points): 21 min on 8 vCPUs (Intel Xeon).", "Together these used 4.0 vCPU-hours."]}}